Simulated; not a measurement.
{"formula": "BiCuP2Se6", "space_group": "R-3", "property": "Bader charges", "method": {"name": "r²SCAN+rVV10, with Bader's analysis of the density", "program": "our DFT code", "known_error": "In our tests on over 100 crystals, our DFT code's and VASP's mean charges of an element differed by 0.01 e in the median, and by about 0.3 e at most, in perchlorates, where our DFT code's match a calculation with all the electrons."}, "notes": ["Sites are numbered by element in the order of the structure's list, and are given only where an element's atoms differ by 0.05 e or more.", "A Bader charge is not an oxidation state: in a salt it's usually smaller, and in an alloy it also counts how the atoms share the space.", "Our own script averages the atoms' charges, and gives any maximum of the density on a bond between two like atoms of a non-metal or metalloid to those atoms.", "The values leave out spin–orbit coupling.", "The remaining notes are on the crystal's structure and ground state.", "r²SCAN+rVV10 puts Cu's and Ag's filled d levels too high, so such a compound's gap is typically 0.6 to 1.1 eV too narrow, and can close.", "With spin–orbit coupling a gap in r²SCAN+rVV10 is usually too narrow, so it needn't be nearer the real one than the gap without."], "caution": "The crystal's structure or ground state is in some doubt; see the notes after the results.", "structure": {"cell": {"a": 6.569, "c": 40.469}, "sites": [["Bi", "6c", 0, 0, 0.0909], ["Cu", "6c", 0, 0, 0.3837], ["P", "6c", 0, 0, 0.2205], ["P", "6c", 0, 0, 0.2765], ["Se", "18f", 0.0059, 0.3544, 0.3723], ["Se", "18f", 0.0093, 0.6245, 0.1272]], "relaxed_in": "r²SCAN+rVV10", "starting_structure": "a calculated one from the Open Quantum Materials Database"}, "values": {"mean_charges_e": {"Bi": 1.15, "Cu": 0.43, "P": 0.4, "Se": -0.4}, "charges_of_unlike_sites_e": {"P1": 0.43, "P2": 0.38}, "mean_basin_volumes_Å3": {"Bi": 24.2, "Cu": 16.8, "P": 15.2, "Se": 30.1}}, "ground_state": {"method": "r²SCAN+rVV10", "program": "our DFT code", "energy_above_hull_meV_per_atom": 5, "magnetic_order": "none"}, "notes_on_the_results": {"notes": ["The remaining notes are on the crystal's structure and ground state.", "The ground state's band edges weren't searched for again with spin–orbit coupling, so its gap with that may be too wide."]}, "run_times": {"this_property": ["Our DFT code, r²SCAN+rVV10 single point with Bader charges (20 atoms, 98 k-points): 17 s on 16 vCPUs (AMD EPYC)."]}}